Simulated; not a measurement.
{"formula": "MnAl2Sb2(PO4)6", "space_group": "R-3", "property": "electric field gradients and quadrupole couplings", "method": {"name": "r²SCAN+U (U = 1.7 eV on Mn)", "program": "dft", "known_error": "In our tests on 74 crystals, none a known magnet or with a U, 83 quadrupole couplings lay typically 10% from the measured ones, but small ones can be far off, and in four salts with nearly degenerate d orbitals Fe's Mössbauer splittings were mostly 1.6 to 3 times too large."}, "notes": ["The gradients are for atoms at rest. Vzz is the tensor's principal value of largest size. A coupling is the size of eQVzz/h, for the isotope's tabulated quadrupole moment Q (Stone, IAEA, INDC(NDS)-0833, 2021). A site's number counts its element's sites in the structure's order.", "Spin–orbit coupling is left out, which can move the gradients at and beside Sb. In our tests it moved some heavy elements' by next to nothing, and Bi's in Bi₂Se₃ by over half.", "The gradients are those of the magnetic state, whose order, uneven filling of the orbitals or slight distortion can give a site a gradient or an asymmetry that the structure's symmetry forbids. Where it makes a site's atoms differ, the largest is given. An NQR line leaves out the hyperfine field of that order, which would split it.", "The remaining notes are on the crystal's structure and ground state.", "In our tests on oxides of divalent Mn or Ni, the gap in r²SCAN with a U was mostly too narrow, by up to 1.8 eV.", "r²SCAN+U can choose the wrong magnetic order, or give one to a crystal that really has none."], "caution": "The crystal's structure or ground state is in some doubt; see the notes after the results.", "structure": {"cell": {"a": 8.32, "c": 21.22}, "sites": [["Mn", "3a", 0, 0, 0], ["Al", "6c", 0, 0, 0.1442], ["Sb", "6c", 0, 0, 0.3579], ["P", "18f", 0.0104, 0.2923, 0.7517], ["O", "18f", 0.0067, 0.1901, 0.8098], ["O", "18f", -0.0145, 0.8187, 0.9157], ["O", "18f", 0.069, 0.2222, 0.6926], ["O", "18f", 0.0734, 0.2174, 0.4106]], "relaxed_in": "r²SCAN+U (U = 1.7 eV on Mn)", "starting_structure": "a calculated one from the Materials Project"}, "values": {"sites": {"Mn": {"Vzz_1e21_V_per_m2": -5.22, "asymmetry": 0.0, "isotope": "55Mn", "quadrupole_coupling_size_MHz": 41.7, "highest_NQR_line_MHz": 12.5}, "Al": {"Vzz_1e21_V_per_m2": -0.075, "asymmetry": 0.0, "isotope": "27Al", "quadrupole_coupling_size_MHz": 0.265, "highest_NQR_line_MHz": 0.079}, "Sb": {"Vzz_1e21_V_per_m2": 1.9, "asymmetry": 0.0, "Vzz_axis": "along c", "isotope": "121Sb", "quadrupole_coupling_size_MHz": 25.0, "highest_NQR_line_MHz": 7.5}, "P": {"Vzz_1e21_V_per_m2": -3.21, "asymmetry": 0.64}, "O1": {"Vzz_1e21_V_per_m2": 10.8, "asymmetry": 0.14, "isotope": "17O", "quadrupole_coupling_size_MHz": 6.69, "highest_NQR_line_MHz": 2.0}, "O2": {"Vzz_1e21_V_per_m2": 9.63, "asymmetry": 0.6, "isotope": "17O", "quadrupole_coupling_size_MHz": 5.96, "highest_NQR_line_MHz": 1.69}, "O3": {"Vzz_1e21_V_per_m2": 12.7, "asymmetry": 0.33, "isotope": "17O", "quadrupole_coupling_size_MHz": 7.88, "highest_NQR_line_MHz": 2.32}, "O4": {"Vzz_1e21_V_per_m2": 13.4, "asymmetry": 0.28, "isotope": "17O", "quadrupole_coupling_size_MHz": 8.32, "highest_NQR_line_MHz": 2.46}}}, "ground_state": {"method": "r²SCAN+U", "program": "dft", "energy_above_hull_meV_per_atom": 0, "magnetic_order": "ferromagnetic", "kind_of_order_is_decided_in_this_method": false}, "notes_on_the_results": {"notes": ["By Löwdin's projections, Sb's p orbital along the axis of Vzz holds 0.55 electrons, and the two across it 0.55 each on average. These counts move charge from anions to cations, so they compare only between sites with like neighbours, and to about 0.03 electron. In our tests an imbalance of under 0.2 electron followed the gradient poorly.", "The remaining notes are on the crystal's structure and ground state.", "The magnetic order is undecided, since the lowest states are too close to rank with confidence. The spins lie 8.3 Å or more apart and hardly couple, so they would be paramagnetic at all but the lowest temperatures."]}, "run_times": {"this_property": ["r²SCAN+U single point with electric field gradients (35 atoms, 128 k-points, spin-polarised): 31 s on 16 vCPUs (AMD EPYC).", "r²SCAN+U single point (35 atoms, 128 k-points, spin-polarised): 56 s on 16 vCPUs (AMD EPYC).", "Together these used 23 vCPU-minutes."]}}